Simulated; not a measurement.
{"formula": "LuSF", "space_group": "R-3m", "property": "refractive index and optical absorption", "method": {"name": "r²SCAN by independent particles, moved to HSE06's gap, without excitons, local fields, phonons or spin–orbit coupling", "program": "dft", "known_error": "In our tests on 54 crystals with direct gaps over 1.2 eV, it missed the refractive index measured below the gap by 3% on average, while Abbe numbers were about a quarter too high, and absorption near the edge was often only half the measured."}, "notes": ["r²SCAN puts lutetium's filled 4f level too high, so it may form the valence top here or mix into it, where a real crystal's doesn't.", "The onsets share the error of HSE06's gap. In our tests on 150 semiconductors to which it gave 1 to 4 eV, HSE06 missed the measured gap by 0.3 eV on average, and was up to about 1 eV too narrow in ionic ones.", "Coordinates of k are in the reciprocal axes of the conventional cell.", "The remaining notes are on the crystal's structure and ground state.", "A real form can lie above another if it is made at high pressure or temperature. DFT can also misrank two forms, as r²SCAN puts rutile above anatase, and hcp Co above bcc.", "The gap in r²SCAN is typically 20 to 30% too narrow, by our tests."], "caution": "Some of these results are doubtful; see the notes after them.", "values": {"refractive_index_at_long_wavelengths": 2.15, "electronic_permittivity": 4.62, "refractive_index_at_589_nm": 2.23, "refractive_index_at_589_nm_by_polarisation": {"across c": 2.2, "along c": 2.28}, "birefringence_at_long_wavelengths": 0.081, "birefringence_at_589_nm": 0.085, "abbe_number": 20, "onset_of_direct_absorption_at_1_per_μm_eV": 4.32, "onset_above_band_gap_eV": 0.94, "onset_of_direct_absorption_at_10_per_μm_eV": 4.44, "direct_absorption_at_589_nm_per_μm": 0, "efficiency_of_an_ideal_solar_cell_0.5_μm_thick_by_direct_absorption_percent": 0.0}, "structure": {"cell": {"a": 3.913, "c": 24.841}, "sites": [["Lu", "3a", 0, 0, 0], ["Lu", "3b", 0, 0, 0.5], ["S", "6c", 0, 0, 0.1088], ["F", "6c", 0, 0, 0.3189]], "relaxed_in": "r²SCAN", "starting_structure": "a measured one from the Crystallography Open Database"}, "ground_state": {"method": "r²SCAN", "program": "dft", "energy_above_hull_meV_per_atom": 22, "magnetic_order": "none"}, "notes_on_the_results": {"notes": ["Every transition is moved up by 0.72 eV, which makes the least direct gap 4.32 eV, as in HSE06. The band gap in HSE06 is 3.37 eV, and without phonons nothing is absorbed between the two.", "The transition across r²SCAN's least direct gap, at the zone-boundary point k = (0, 0.5, 1), is allowed: its Kane energy 2|p|²/m is 2.67 eV, as a mean over polarisations (4.0 across c and 0.00 along c).", "Some polarisation reaches 1 per μm at 4.32 eV, and at 4.53 eV all of them do, a spread of 0.22 eV. By axis, it is first reached at 4.32 eV across c and 4.53 eV along c.", "Up to 11 eV, the mean ε₂, smoothed, has peaks of 6.6 at 4.9 eV, 5.0 at 6.9 eV and 6.2 at 9.4 eV.", "Spin–orbit coupling, which is left out, narrows the band gap by 0.05 eV, and may move the onsets by as much.", "The remaining notes are on the crystal's structure and ground state.", "The crystal lies 22 meV per atom above another structure of this formula, one from our own calculations in space group Pnma."]}, "run_times": {"this_property": ["HSE06 single point with band energies (6 atoms, 100 k-points, bands at 2 k-points): 16 s on 16 vCPUs (AMD EPYC).", "r²SCAN single point with independent-particle optics, 2 runs (6 atoms, 196 k-points): 8 s (1 k-point for the optics, 23 empty bands) and 2.9 min (33 empty bands) on 4 vCPUs (AMD EPYC).", "Together these used 16 vCPU-minutes."]}}